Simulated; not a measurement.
{"formula": "LaRhF6", "space_group": "R-3", "property": "relaxed structure and formation energy", "method": {"name": "r²SCAN", "program": "dft", "known_error": "On oxides and halides in our tests, it missed measured formation enthalpies by 0.07 eV per atom and volumes by 1% on average. Its competing phases and elements may have used any of our builds. Put on one zero, their energies agreed within 0.13 meV per atom in nine of ten, but about one magnetic run in fifty ended in another state."}, "notes": ["The hull is built from a list of measured and predicted phases of these elements, in the same method. Most of those were relaxed by a learned potential and then loosely by DFT, which in a few left the potential's cell as it was.", "In our tests the cohesive energies of 22 transition metals missed by 0.4 eV per atom on average, and a compound carries its elements' errors in proportion.", "The formation energy is relative to double hcp La, fcc Rh and F₂ molecules.", "Our list of phases has no other structure of this formula, so none was compared.", "In our tests on compounds of Rh, Ir, Pd, Pt or Au with oxygen or a halogen, the gap in r²SCAN was typically 30 to 50% narrower than HSE06's, which may itself be too wide."], "values": {"formation_energy_eV_per_atom": -3.069, "energy_above_hull_meV_per_atom": 91, "cohesive_energy_eV_per_atom": 4.9, "band_gap_eV": 2.62, "gap_is_direct": false, "least_direct_gap_eV": 2.66, "density_g_per_cm3": 4.77, "volume_Å3_per_atom": 15.5, "magnetic_order": "none", "dimensions_of_bonding": 3, "is_polar": false, "nearest_neighbours_Å": {"Rh–F": 1.98, "La–F": 2.35}, "neighbours": {"La": "6 F at 2.35 Å [LaF₆ octahedron]", "Rh": "6 F at 1.98 Å [RhF₆ octahedron]", "F": "1 Rh at 1.98 Å and 1 La at 2.35 Å"}, "shortest_distances_of_other_pairs_Å": {"La–Rh": 3.98}, "lowest_mixture_of_other_formulas": [{"formula": "LaF3", "space_group": "P-3c1", "share_of_atoms": 0.5, "formation_energy_eV_per_atom": -4.508, "structure_is_from": "the Materials Project"}, {"formula": "RhF3", "space_group": "R-3c", "share_of_atoms": 0.5, "formation_energy_eV_per_atom": -1.811, "structure_is_from": "the Materials Project"}], "energy_above_that_mixture_meV_per_atom": 91}, "structure": {"cell": {"a": 5.312, "c": 15.216}, "sites": [["La", "3a", 0, 0, 0], ["Rh", "3b", 0, 0, 0.5], ["F", "18f", 0.0406, 0.3617, 0.2439]], "relaxed_in": "r²SCAN", "before_relaxation": {"source": "a calculated one, made by putting other elements into a structure from the Materials Project or the Crystallography Open Database and relaxing it with the learned potential PET-OMat", "space_group": "R-3", "cell": {"a": 5.874, "c": 14.814}, "sites": [["La", "3a", 0, 0, 0], ["Rh", "3b", 0, 0, 0.5], ["F", "18f", 0.0305, 0.4234, 0.2441]]}}, "notes_on_the_results": {"notes": ["DFT reaches this structure both by itself and after a learned potential has taken the relaxation's first steps. No distortion of lower symmetry was looked for, except any that an order of spins or orbitals brings, so the crystal may be unstable against one.", "Through its 6 F, La shares corners with 6 Rh. Through its 6 F, Rh shares corners with 6 La.", "No moments survive from a start with parallel spins.", "The band gap is indirect, from the zone-boundary point k = (0, 0, 1.5) to the zone-boundary point k = (0, 0.5, 1). The least direct gap lies at the zone-boundary point k = (0, 0.5, 1). Here k is in the reciprocal axes of the conventional cell."]}, "run_times": {"relaxation_and_ground_state": ["r²SCAN single point, 3 runs (8 atoms): from 7 s (4×4×4 k-mesh, spin-polarised) to 10 s (7×7×7 k-mesh) on 4 vCPUs (AMD EPYC), summing to 26 s.", "r²SCAN relaxation, 3 runs (8 atoms): from 9 s (4×4×4 k-mesh, 2 steps) to 15 s (98 k-points, 6 steps) on 4 vCPUs (AMD EPYC), summing to 34 s.", "r²SCAN single point with band energies, 2 runs (8 atoms, 81 k-points): 8 s (bands at 55 k-points) and 10 s (bands at 92 k-points) on 4 vCPUs (AMD EPYC).", "Together these used 5.2 vCPU-minutes."]}}